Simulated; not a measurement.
{"formula": "La3Mg", "space_group": "C2/m", "property": "optical response and colour of a metal", "method": {"name": "r²SCAN", "program": "dft", "known_error": "In our tests on 21 metals, its reflectance near 633 nm missed the measured one by 4 percentage points in the median, but by 19 to 28 in copper, TiN and AuAl₂, and in an earlier test by 38 in VN."}, "notes": ["The spectrum is that of independent particles, without local fields or spin–orbit coupling. The free electrons' damping isn't calculated, but taken as 0.1 eV. The transitions between bands are smeared by 0.1 eV, and their lifetimes, which would smooth peaks and dips, are left out.", "A reflectance is a flat surface's at normal incidence, and the colour is that of its mirror reflection in daylight. They and ε are means over polarisations. The film is free-standing and has that mean ε, and the sunlight is AM1.5G. The sphere is far smaller than the wavelength, and a value for a range is a mean over photon energy.", "r²SCAN misplaces the f levels of La, so the transitions from or to them are unreliable.", "The lowest plasmon is taken as the first energy at which ε₁ rises through zero with an ε₂ under 2, or under 5 if that zero is sharp. The strongest peak of energy loss can lie far higher. Over 8 eV ε₁ often grazes zero, so the plasmon can be many eV wide, and another zero could have counted. Its energy hasn't been tested against measurement."], "caution": "The crystal's structure or ground state is in some doubt; see the notes after the results.", "structure": {"cell": {"a": 12.113, "b": 3.772, "c": 6.067, "beta": 103.45}, "sites": [["La", "2a", 0, 0, 0], ["La", "4i", 0.2413, 0, 0.7333], ["Mg", "2d", 0, 0.5, 0.5]], "relaxed_in": "r²SCAN", "starting_structure": "a calculated one from the Alexandria database"}, "values": {"unscreened_plasma_energy_of_free_electrons_eV": 3.56, "least_unscreened_plasma_energy_over_polarisations_eV": 2.9, "polarisation_of_plasmon_and_onset": "in the direction in which the crystal conducts best", "lowest_plasmon_eV": 10.36, "interband_onset_eV": null, "reflectance_percent": {"450 nm": 71, "550 nm": 73, "633 nm": 71, "650 nm": 71}, "permittivity_at_633_nm": {"ε1": -16, "ε2": 23}, "interband_ε2": {"0.5 eV": 99, "0.75 eV": 72, "1 eV": 53, "1.25 eV": 41, "1.5 eV": 35, "2 eV": 22, "3 eV": 7.1, "5 eV": 3.3}, "plasmonic_quality_−ε1/ε2_at_633_nm": 0.7, "colour_CIELAB": {"L*": 88, "a*": -2, "b*": 2, "C*": 2}, "sunlight_absorbed_by_an_opaque_piece_percent": 29, "daylight_through_a_10_nm_film_percent": 21, "width_of_hyperbolic_range_eV": 0.0, "absorption_of_a_small_sphere_in_water_um2_per_um3": {"400 to 700 nm": 16, "700 to 1350 nm": 3.4}, "mean_interband_ε2_from_800_to_2500_nm": 56}, "ground_state": {"method": "r²SCAN", "program": "dft", "energy_above_hull_meV_per_atom": 42, "magnetic_order": "none"}, "notes_on_the_results": {"notes": ["The free electrons' plasma energy is 3.56 eV (3.9 along b, 3.8 at 48° from a and 2.9 at 34° from c). The plasmon is given for light polarised in the direction in which the crystal conducts best. With the transitions between bands, the lowest plasmon lies at 10.36 eV, where that polarisation's ε₁ rises through zero and ε₂, with the free electrons' part, is 0.40.", "For light polarised in the direction in which the crystal conducts best, the ε₂ of the transitions between bands is already over 1 at 0.3 eV, the lowest energy that is looked at, so no onset is given. A clear window, in which it stays under 1 just above the plasmon, is looked for only where the plasmon lies under 5 eV.", "The absorption of a small sphere of it in water has no strong, clear peak between 0.5 and 5 eV, but rises to 160 μm² per μm³ by 5 eV. The sphere's plasmon needs ε₁ near −3.5 and a small ε₂.", "From 0.33 eV to 0.74 eV, ε₁ is negative for one polarisation and positive for another. But to count as hyperbolic it has to be larger in size than ε₂ in both, and no such range is 0.05 eV wide. Within that stretch it comes nearest at 0.56 eV, where ε is −40 + 103i along b and 8.5 + 93i at 35° from c.", "The remaining notes are on the crystal's structure and ground state.", "Started from a learned potential's guess instead, DFT relaxes the crystal into another form, with space group Immm and 34.81 Å³ per atom, which is 6 meV per atom lower.", "Another structure of this formula, one built by analogy with a form of Tb₃Mg, in space group P4/mmm, lies 37 meV per atom below the crystal."]}, "run_times": {"this_property": ["r²SCAN single point with independent-particle optics (4 atoms, 432 k-points, 96 bands, k·p interpolation between the k-points): 2.8 min on 4 vCPUs (Intel Xeon)."]}}